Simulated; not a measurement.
{"formula": "LiZr2(PO4)3", "space_group": "R-3c", "property": "large polarons", "method": {"name": "r²SCAN, by Fröhlich's model and Feynman's solution of it, from the band masses, the Born charges and the vibrations at Γ", "program": "dft", "known_error": "In our tests on six simple semiconductors and halides, the electrons' coupling lay within 20% of the value that follows from measurements in five (listed by Devreese, arXiv:cond-mat/0004497) and was half of it in CuCl (whose measured phonon we took from memory), and holes, edges of d or f bands and compounds of Pb, Bi or Po weren't tested."}, "notes": ["The remaining notes are on the crystal's structure and ground state.", "A real form can lie above another if it is made at high pressure or temperature. DFT can also misrank two forms, as r²SCAN puts rutile above anatase, and hcp Co above bcc.", "The gap in r²SCAN is typically 20 to 30% too narrow, by our tests."], "caution": "Some of these results are doubtful; see the notes after them.", "structure": {"cell": {"a": 8.852, "c": 21.896}, "sites": [["Li", "6b", 0, 0, 0], ["Zr", "12c", 0, 0, 0.1424], ["P", "18e", 0.2941, 0, 0.25], ["O", "36f", 0.0018, 0.1949, 0.307], ["O", "36f", 0.0205, 0.1906, 0.92]], "relaxed_in": "r²SCAN", "starting_structure": "a calculated one from the Materials Project"}, "values": {"electron_frohlich_coupling": null, "electron_polaron_binding_meV": null, "electron_polaron_mass_m_e": null, "hole_frohlich_coupling": null, "hole_polaron_binding_meV": null, "hole_polaron_mass_m_e": null, "mean_longitudinal_polar_phonon_meV": null}, "ground_state": {"method": "r²SCAN", "program": "dft", "energy_above_hull_meV_per_atom": 18, "magnetic_order": "none"}, "notes_on_the_results": {"notes": ["A vibration at Γ is imaginary, at 110i cm⁻¹, so the crystal would distort. That vibration's kinetic energy is 83% Li and 11% O. The model can't be solved with that vibration. ε∞, which doesn't depend on the vibrations, is 2.89.", "The remaining notes are on the crystal's structure and ground state.", "The crystal lies 18 meV per atom above another structure of this formula, a measured one (COD 1520927) in space group P2_1/c."]}, "run_times": {"this_property": ["r²SCAN DFPT Γ-point phonons, permittivity and Born charges with their ground state (36 atoms, 3×3×3 k-mesh, further k-points of its own for the field's response): 40 s on 16 vCPUs (AMD EPYC).", "r²SCAN single point with band energies (36 atoms, 3×3×3 k-mesh, bands at 56 k-points): 31 s on 16 vCPUs (Intel Xeon).", "Together these used 19 vCPU-minutes."]}}